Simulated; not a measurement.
{"material": "Y₃Ge₅ on ZnO(0001)", "family": "contacts to zinc oxide and gallium oxide", "design": {"semiconductor": "ZnO", "face": "(0001)", "contact": "Y3Ge5"}, "name": "Y₃Ge₅ on ZnO(0001)", "semiconductor": "ZnO", "semiconductor_face": "(0001)", "contact": "Y3Ge5", "contact_structure": "AlB₂ type with ordered vacancies", "contact_space_group": "P-62m", "spin": "none, so any magnetic order is left out", "terminating_element": null, "segregated_element": null, "method": "Periodic cells of alternating semiconductor and contact, each with two interfaces and its own orientation of the contact, which takes the strain. The learned potential PET-MAD chose each cell's endings and arrangement. Our DFT code then relaxed all but the semiconductor's middle in r²SCAN (PAW, 480 eV). A barrier joins r²SCAN's Fermi level to the bulk's HSE06 band edges through the electrostatic potential in that middle, with spin–orbit coupling in the valence edge. It is the named face's, and the interface energy is the mean of that face's and the opposite one's. The interface energy is against the bulk semiconductor and the strained contact, whose strain energy is the learned potential's, at the chemical potentials given, which are in the middle of any range that is left free, and against the pure element for any added atoms. That with no reservoir has each cell at the potentials that favour it least, of those that the two crystals allow. A relaxation has settled once its forces are under 0.12 eV/Å and the next step promises under 0.03 eV, or once they are under 0.35 eV/Å and two steps have gained under 0.03 eV.", "check_against_measurements": {"summary": "This method failed its comparison with measurements on such contacts. Against published electron barriers of 28 contacts on ZnO and β-Ga₂O₃, it was 0.57 eV off (root mean square), and 0.28 eV too low on average. The difference between two contacts was 0.75 eV off, which is worse than the 0.25 eV of predicting none, as it makes barriers vary with the metal far more than measured ones do. Compounds and interface energies are unchecked. That comparison came before the search was made to favour stoichiometric faces, and a rerun of most of its cases was still worse than predicting none. The calculated gaps of ZnO and β-Ga₂O₃ are only 2.50 and 4.19 eV, against a measured 3.35 (as quoted in Allen's thesis, University of Canterbury, 2008) and 4.88 (as quoted by Mock et al., Physical Review B 96, 245205, 2017), so hole barriers are probably too low. So these values are this method's, and aren't known to be a real contact's.", "properties": {}}, "notes": ["on this polar face the barrier is rough, as the potential's slope in the semiconductor's middle is followed in a straight line to the face", "every interface is clean and at 0 K; the search lets the outer 3 to 4 Å of each crystal mix, which for a reactive metal can take up most or all of the contact, as that may be only 11 Å thick", "the search is short and can miss the lowest arrangement, and the barriers have no image lowering or band bending", "the k-mesh is shifted to leave out the zone's centre, so states at a band's very edge aren't sampled; a negative barrier means that the Fermi level lies in the band, and its size is rough", "VASP supplied the band edges' small steps from the k-mesh to the true extrema, and the spin–orbit shift", "in choosing the cells, any more or less O than a stoichiometric face has was priced at whichever end of the semiconductor's range of chemical potentials favours it least", "the search could add or remove outer atoms, so the element that meets the contact needn't be the one that usually ends this face"], "caution": "Some of these results are doubtful; see the notes after them.", "electron_barrier_eV": -0.34, "hole_barrier_eV": 2.84, "hse06_band_gap_eV": 2.5, "interface_energy_J_per_m2": -4.42, "interface_energy_with_no_reservoir_J_per_m2": -1.4, "values_are": "means over the cells", "cells_without_a_result": 0, "barrier_standard_error_eV": 0.27, "barrier_standard_error_is": "from the 0.27 eV by which such a contact's cells usually scatter", "chemical_potentials_against_the_elements_eV": {"Zn": -1.64, "O": -1.64, "Y": -1.02, "Ge": -0.61}, "cells": [{"contact_face": "(0001)", "contact_strains_percent": [-6.1, -6.1], "area_angstrom2": 36.3, "formula": "Ge15O36Y16Zn32", "electron_barrier_eV": -0.34, "hole_barrier_eV": 2.84, "interface_energy_J_per_m2": -4.42, "rough_electron_barrier_at_the_opposite_face_eV": -0.05, "depth_of_the_deepest_atom_whose_bonding_differs_from_the_bulks_angstrom": 5.1, "k_mesh": [6, 6, 1], "largest_force_eV_per_angstrom": 0.111, "relaxation_settled": true, "thickest_mixed_layer_angstrom": 2.1, "contact_atoms": 31, "contact_atoms_over_3.6_angstrom_from_the_semiconductors": 16, "structure_from_the_learned_potential": {"lattice_angstrom": [[6.478, 0.0, 0.0], [-3.239, 5.61, 0.0], [1.113, -2.733, 42.198]], "species": ["Ge", "Ge", "Ge", "Ge", "Ge", "Y", "Y", "Y", "O", "O", "O", "O", "Y", "Y", "Zn", "Zn", "Zn", "Zn", "O", "O", "O", "O", "Zn", "Zn", "Zn", "Zn", "O", "O", "O", "O", "Zn", "Zn", "Zn", "Zn", "O", "O", "O", "O", "Zn", "Zn", "Zn", "Zn", "O", "O", "O", "O", "Zn", "Zn", "Zn", "Zn", "O", "O", "O", "O", "Zn", "Zn", "Zn", "Zn", "O", "O", "O", "O", "Zn", "Zn", "Zn", "Zn", "Zn", "Zn", "Zn", "O", "Zn", "O", "O", "O", "Y", "Y", "O", "O", "O", "O", "Y", "Y", "Y", "Ge", "Ge", "Ge", "Ge", "Ge", "Y", "Y", "Y", "Ge", "Ge", "Ge", "Ge", "Ge", "Y", "Y", "Y"], "cartesian_positions_angstrom": [[-1.356, 3.308, -17.616], [2.674, 4.717, -17.611], [1.883, 0.516, -17.613], [4.31, 0.981, -17.32], [1.068, 2.844, -17.32], [-0.162, 4.715, -15.321], [3.303, 2.986, -15.31], [0.072, 0.839, -15.311], [-2.159, 4.715, -14.527], [1.304, 4.712, -13.665], [-0.63, 2.084, -13.629], [2.604, 1.738, -13.629], [1.095, 2.862, -12.452], [4.342, 0.958, -12.465], [-1.03, 4.564, -10.244], [1.69, 4.719, -10.078], [2.949, 2.002, -10.038], [-0.332, 1.726, -10.049], [-1.558, 4.667, -8.277], [1.645, 4.68, -8.11], [-0.033, 1.846, -8.112], [3.2, 1.898, -8.098], [-3.162, 5.567, -7.527], [-1.642, 2.837, -7.502], [3.251, 0.013, -7.5], [1.561, 2.814, -7.468], [0.018, -0.009, -5.563], [4.853, 2.812, -5.549], [0.003, 5.614, -5.546], [1.605, 2.807, -5.52], [1.629, 4.684, -4.898], [3.233, 1.874, -4.896], [-1.609, 4.675, -4.887], [-0.014, 1.857, -4.897], [1.619, 4.675, -2.929], [3.239, 1.87, -2.929], [-1.619, 4.675, -2.929], [0.0, 1.87, -2.929], [0.0, 0.0, -2.296], [4.858, 2.805, -2.296], [0.0, 5.61, -2.296], [1.619, 2.805, -2.296], [0.0, 0.0, -0.316], [4.858, 2.805, -0.316], [0.0, 5.61, -0.316], [1.619, 2.805, -0.316], [1.619, 4.675, 0.316], [3.239, 1.87, 0.316], [-1.619, 4.675, 0.316], [0.0, 1.87, 0.316], [1.619, 4.675, 2.296], [3.239, 1.87, 2.296], [-1.619, 4.675, 2.296], [0.0, 1.87, 2.296], [0.0, 0.0, 2.929], [4.858, 2.805, 2.929], [0.0, 5.61, 2.929], [1.619, 2.805, 2.929], [-0.006, -0.026, 4.913], [4.84, 2.829, 4.914], [-0.018, 5.64, 4.958], [1.642, 2.783, 4.923], [1.598, 4.653, 5.497], [3.252, 1.918, 5.686], [-1.625, 4.65, 5.642], [-0.012, 1.869, 5.45], [2.972, 0.016, 7.617], [4.56, 2.313, 7.902], [1.722, 2.617, 7.953], [1.618, 4.608, 7.553], [-3.004, 5.407, 7.638], [-0.054, 1.767, 7.449], [-1.796, 3.055, 9.7], [1.526, 2.464, 9.902], [-0.044, 3.523, 10.799], [3.298, 2.069, 10.978], [0.391, 5.564, 11.552], [-1.066, 2.363, 12.505], [0.674, 0.05, 12.907], [2.342, 3.298, 12.678], [5.032, -0.054, 13.195], [-2.031, 3.787, 13.93], [1.144, 1.896, 13.928], [0.502, 3.918, 15.895], [-0.339, -0.465, 16.082], [3.039, 2.412, 16.106], [-1.016, 1.912, 16.113], [2.118, 0.117, 16.103], [4.281, 0.1, 18.255], [1.112, 1.978, 18.238], [-2.112, 3.858, 18.259], [-0.262, 0.594, 20.419], [3.814, 1.984, 20.438], [-0.243, 3.385, 20.432], [2.19, 3.854, 20.326], [2.172, 0.12, 20.374], [4.241, -0.06, 22.544], [1.3, 1.988, 22.546], [-2.242, 4.027, 22.548]]}, "structure_relaxed_in_r2scan": {"lattice_angstrom": [[6.478, 0.0, 0.0], [-3.239, 5.61, 0.0], [1.147, -2.717, 42.287]], "species": ["Ge", "Ge", "Ge", "Ge", "Ge", "Y", "Y", "Y", "O", "O", "O", "O", "Y", "Y", "Zn", "Zn", "Zn", "Zn", "O", "O", "O", "O", "Zn", "Zn", "Zn", "Zn", "O", "O", "O", "O", "Zn", "Zn", "Zn", "Zn", "O", "O", "O", "O", "Zn", "Zn", "Zn", "Zn", "O", "O", "O", "O", "Zn", "Zn", "Zn", "Zn", "O", "O", "O", "O", "Zn", "Zn", "Zn", "Zn", "O", "O", "O", "O", "Zn", "Zn", "Zn", "Zn", "Zn", "Zn", "Zn", "O", "Zn", "O", "O", "O", "Y", "Y", "O", "O", "O", "O", "Y", "Y", "Y", "Ge", "Ge", "Ge", "Ge", "Ge", "Y", "Y", "Y", "Ge", "Ge", "Ge", "Ge", "Ge", "Y", "Y", "Y"], "cartesian_positions_angstrom": [[-1.332, 3.292, -17.668], [2.658, 4.726, -17.661], [1.904, 0.547, -17.626], [4.33, 0.994, -17.327], [1.077, 2.864, -17.33], [-0.156, 4.732, -15.333], [3.295, 2.967, -15.358], [0.1, 0.839, -15.31], [-2.159, 4.69, -14.57], [1.266, 4.722, -13.643], [-0.56, 2.028, -13.576], [2.636, 1.78, -13.623], [1.12, 2.885, -12.47], [4.346, 0.97, -12.492], [-1.0, 4.5, -10.242], [1.727, 4.758, -10.072], [2.943, 1.953, -10.031], [-0.38, 1.76, -10.031], [-1.569, 4.669, -8.244], [1.631, 4.69, -8.096], [-0.051, 1.851, -8.092], [3.182, 1.903, -8.092], [-3.174, 5.573, -7.53], [-1.659, 2.84, -7.504], [3.238, 0.018, -7.506], [1.546, 2.825, -7.484], [0.012, -0.008, -5.552], [4.844, 2.812, -5.538], [-0.003, 5.616, -5.538], [1.597, 2.81, -5.518], [1.623, 4.686, -4.905], [3.222, 1.878, -4.903], [-1.615, 4.678, -4.893], [-0.02, 1.861, -4.905], [1.619, 4.675, -2.929], [3.239, 1.87, -2.929], [-1.619, 4.675, -2.929], [0.0, 1.87, -2.929], [0.0, 0.0, -2.296], [4.858, 2.805, -2.296], [0.0, 5.61, -2.296], [1.619, 2.805, -2.296], [0.0, 0.0, -0.316], [4.858, 2.805, -0.316], [0.0, 5.61, -0.316], [1.619, 2.805, -0.316], [1.619, 4.675, 0.316], [3.239, 1.87, 0.316], [-1.619, 4.675, 0.316], [0.0, 1.87, 0.316], [1.619, 4.675, 2.296], [3.239, 1.87, 2.296], [-1.619, 4.675, 2.296], [0.0, 1.87, 2.296], [0.0, 0.0, 2.929], [4.858, 2.805, 2.929], [0.0, 5.61, 2.929], [1.619, 2.805, 2.929], [0.023, -0.035, 4.9], [4.883, 2.819, 4.875], [-0.012, 5.655, 4.961], [1.658, 2.787, 4.909], [1.616, 4.662, 5.507], [3.276, 1.946, 5.705], [-1.596, 4.634, 5.65], [0.011, 1.861, 5.456], [3.095, 0.036, 7.771], [4.563, 2.478, 7.858], [1.684, 2.65, 7.974], [1.638, 4.644, 7.522], [-2.944, 5.412, 7.625], [-0.043, 1.765, 7.432], [-1.748, 3.058, 9.69], [1.533, 2.601, 9.891], [-0.031, 3.594, 10.867], [3.294, 2.123, 10.985], [0.298, 5.64, 11.646], [-1.18, 2.424, 12.473], [0.56, 0.117, 12.987], [2.236, 3.368, 12.628], [4.922, 0.062, 13.31], [-2.129, 3.837, 13.883], [1.133, 1.95, 13.954], [0.141, 3.943, 15.857], [-0.682, -1.106, 16.118], [3.275, 2.033, 15.947], [-0.822, 1.646, 16.144], [1.764, 0.119, 16.199], [4.286, 0.104, 18.262], [1.222, 2.081, 18.242], [-2.05, 3.825, 18.243], [-0.219, 0.638, 20.392], [3.84, 2.003, 20.44], [-0.188, 3.451, 20.458], [2.259, 3.909, 20.373], [2.21, 0.16, 20.404], [4.293, -0.024, 22.562], [1.326, 2.015, 22.572], [-2.185, 4.039, 22.574]]}}], "notes_on_the_results": {"notes": ["in cell 1 one or more of the contact's atoms have at least four O neighbours, as in their oxide, which the mixed layer's thickness can miss; the barrier is that of this reacted interface", "in cell 1 the two interfaces together hold much more O than the semiconductor's formula gives, as the search could add and remove atoms; a real contact with less O to draw on could have another barrier", "at electron barriers under 0.37 eV the Fermi level is inside r²SCAN's own conduction band, whose electrons may hold the barrier up", "in its cell the two crystals have mixed, so the interface isn't abrupt: the barrier there is that of the mixed layer found, and not of the contact's own crystal and face, and the interface energy includes the heat of that reaction, as far as this thin cell and short search let it go", "the search could add or remove atoms at the chemical potentials given, as if from a reservoir, and the interface energy includes what that gained; had the two crystals been their only source, with pure elements left over, the same cells would give −1.40 J/m², or less if those elements reacted in turn"]}, "run_times": ["structure search with the learned potential PET-MAD (99 atoms): 554 s on 16 vCPUs (AMD EPYC).", "r²SCAN relaxation in our DFT code (99 atoms): 79 s on 16 vCPUs (AMD EPYC).", "r²SCAN single point in our DFT code (99 atoms): 472 s on 16 vCPUs (AMD EPYC)."]}